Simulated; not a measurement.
{"formula": "Li2Cu5Si4O14", "space_group": "P-1", "property": "orbital make-up of the electronic states", "method": {"name": "r²SCAN+U (U = 3 eV on Cu), with Löwdin's projections of the states", "program": "our DFT code", "known_error": "In our tests on eleven compounds of Cr to Ni, VASP's U, which acts on other orbitals than our DFT code's, gave the d states 1 to 9 points more of the valence edge, in one made the lowest empty state another band's, and moved the d states' centre up by up to 0.4 eV and the anion's p down by up to 0.6 in the five where those were compared, while another choice of orbitals often changes a share by 10 to 60% of itself."}, "notes": ["Our DFT code projects the states on free atoms' orbitals, made orthogonal by Löwdin's method, and our own script averages over energy, so counts and shares are approximate.", "A shell's centre is the mean energy of the middle 80% of its filled states, over all its element's atoms, and its marks are the means around their 10% and 90% points. Its count includes its share of the bonds, so a formally empty shell has one too.", "What a shell has below the lowest energy that is counted, as in the 2s bands of N, O and F, is left out, so its count can be short.", "Energies are from the valence-band top, and states are counted down to −12 eV. A shell may have gaps between its marks, so its centre is a mean and needn't be a level. Weight in a distant band can pull a mark far out, and the centre too.", "The U lowers the filled states of the shell that it acts on and raises the empty ones, so these figures depend on its size.", "The shares of the highest filled and the lowest empty state are means over any states that are degenerate with them. Those within 0.3 eV can differ, since a flatter band nearby can outweigh that state.", "The rest of the states lies in shells that aren't named, such as most elements' outer s, or in no orbital, as between the atoms. Most metals' empty p shells aren't projected on, so their neighbours' counts and shares take in part of that weight.", "The remaining notes are on the crystal's structure and ground state.", "In our tests on ten oxides and oxychlorides of divalent Cu, the gap in r²SCAN with a U missed measured ones by 0.4 eV on average, and was from 1.0 too narrow to 0.4 too wide.", "r²SCAN+U can choose the wrong magnetic order, or give one to a crystal that really has none."], "caution": "The crystal's structure or ground state is in some doubt; see the notes after the results.", "values": {"filled_shells": {"Cu 3d": {"electrons_per_atom": 9.2, "centre_eV": -3.18, "lower_mark_eV": -5.4, "upper_mark_eV": -1.3}, "Si 3p": {"electrons_per_atom": 0.9, "centre_eV": -4.6, "lower_mark_eV": -6.6, "upper_mark_eV": -1.8}, "O 2p": {"electrons_per_atom": 5.2, "centre_eV": -3.03, "lower_mark_eV": -6.2, "upper_mark_eV": -0.6}}, "shares_within_0.3_eV_of_the_valence_band_top_percent": {"O 2p": 76, "Cu 3d": 20, "Si 3p": 1, "the rest": 3}, "shares_within_0.3_eV_of_the_conduction_band_bottom_percent": {"Cu 3d": 68, "O 2p": 25, "Si 3p": 1, "the rest": 6}, "shares_of_the_highest_filled_state_percent": {"O 2p": 77, "Cu 3d": 20, "Si 3p": 1, "the rest": 3}, "shares_of_the_lowest_empty_state_percent": {"Cu 3d": 71, "O 2p": 20, "Si 3p": 1, "the rest": 8}}, "structure": {"cell": {"a": 5.442, "b": 7.402, "c": 7.756, "alpha": 114.7, "beta": 90.5, "gamma": 105.95}, "sites": [["Li", "2i", 0.234, 0.1094, 0.4495], ["Cu", "1a", 0, 0, 0], ["Cu", "2i", 0.0804, 0.3876, 0.8153], ["Cu", "2i", 0.3371, 0.4222, 0.2885], ["Si", "2i", 0.2012, 0.7853, 0.5987], ["Si", "2i", 0.4975, 0.2269, 0.8595], ["O", "2i", 0.031, 0.1852, 0.2668], ["O", "2i", 0.1072, 0.8239, 0.4215], ["O", "2i", 0.2075, 0.6516, 0.038], ["O", "2i", 0.2911, 0.5822, 0.5483], ["O", "2i", 0.3028, 0.2276, 0.0177], ["O", "2i", 0.4106, 0.3351, 0.732], ["O", "2i", 0.4662, 0.9821, 0.7184]], "relaxed_in": "r²SCAN+U (U = 3 eV on Cu)", "starting_structure": "a measured one from the Crystallography Open Database"}, "ground_state": {"method": "r²SCAN+U", "program": "our DFT code", "energy_above_hull_meV_per_atom": 22, "magnetic_order": "antiferromagnetic"}, "notes_on_the_results": {"notes": ["The remaining notes are on the crystal's structure and ground state.", "The electrons with a U may settle in several states, and this is the lowest that a search found in this cell."]}, "run_times": {"this_property": ["Our DFT code, r²SCAN+U single point with density of states (50 atoms, 48 k-points, 432-point k-mesh for the density of states, spin-polarised): 5.5 min on 16 vCPUs (AMD EPYC)."]}}